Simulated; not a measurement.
{"formula": "Cs2KPbF8", "space_group": "P2/m", "property": "magnetic ground state among collinear orders", "method": {"name": "r²SCAN", "program": "dft", "known_error": "On insulators without a U in our tests, it told rightly whether a magnet has a net moment or is an antiferromagnet in 124 of 135, missed measured ordered moments by 0.4 μB on average, and gave an order to 9 of 22 that really have none. Its competing phases and elements may have used any of our builds. Put on one zero, their energies agreed within 0.13 meV per atom in nine of ten, but about one magnetic run in fifty ended in another state."}, "notes": ["The moments are spins alone, and a site's is that within a sphere whose radius is about 0.4 of its atom's shortest bond.", "A label such as F1 counts that element's sites, in the structure's order.", "The values with spin–orbit coupling rest on a further run, with no atom moved and the spins started along c. All the others leave it out.", "Where the moments lie on non-metals, the gap in r²SCAN can be far narrower than a hybrid functional's."], "caution": "Some of these results are doubtful; see the notes after them.", "values": {"magnetic_order": "ferromagnetic", "kind_of_order_is_decided_in_this_method": false, "net_moment_μB_per_formula_unit": 1.0, "magnetisation_T": 0.045, "site_moments_μB": {"F1": 0.48}, "with_spin_orbit": {"sizes_of_spin_moments_μB": {"F": {"from": 0.0, "to": 0.47}}, "net_spin_moment_μB_per_formula_unit": 1.0}, "without_it_on_the_same_k_points": {"sizes_of_spin_moments_μB": {"F": {"from": 0.0, "to": 0.48}}, "net_spin_moment_μB_per_formula_unit": 1.0}}, "structure": {"cell": {"a": 5.024, "b": 8.223, "c": 6.265, "beta": 96.5}, "sites": [["Cs", "2i", 0, 0.2537, 0], ["K", "1g", 0.5, 0, 0.5], ["Pb", "1h", 0.5, 0.5, 0.5], ["F", "2m", 0.013, 0, 0.6576], ["F", "2n", 0.1261, 0.5, 0.3244], ["F", "4o", 0.4253, 0.3102, 0.709]], "relaxed_in": "r²SCAN", "starting_structure": "a calculated one from the Alexandria database"}, "ground_state": {"method": "r²SCAN", "program": "dft", "energy_above_hull_meV_per_atom": 66}, "notes_on_the_results": {"notes": ["The lowest orders that were compared lie within 1 meV per magnetic atom of each other, so in this method the crystal would order only below about 10 K, if at all, unless other pairs of spins couple more strongly.", "The magnetic order is undecided, since the lowest states are too close to rank with confidence. One of them has opposed spins and no net moment, and the values are for another.", "This is the lowest state found from 17 collinear starts. With the full k-points, and relaxed only where that promised a gain, the best other state, in which the share of F1–F1 pairs that are opposed is all at 4.31 Å, all at 5.02 Å and all at 8.22 Å, lies within 0.1 meV per magnetic atom of it. The gap depends on the order: in r²SCAN and on the same k-points, another state, with opposed spins and no net moment, has a gap that is 0.06 eV wider. The atoms that count as magnetic here are 1/4 of the F."]}}